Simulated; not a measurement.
{"formula": "CeSBr3", "space_group": "C2/m", "property": "Bader charges", "method": {"name": "r²SCAN+U (U = 1 eV on Ce), with Bader's analysis of the density", "program": "our DFT code", "known_error": "In our tests on over 100 crystals, our DFT code's and VASP's mean charges of an element differed by 0.01 e in the median, and by about 0.3 e at most, in perchlorates, where our DFT code's match a calculation with all the electrons."}, "notes": ["A Bader charge is not an oxidation state: in a salt it's usually smaller, and in an alloy it also counts how the atoms share the space.", "Our own script averages the atoms' charges, and gives any maximum of the density on a bond between two like atoms of a non-metal or metalloid to those atoms.", "Electrons between the atoms, as in an electride, count as an atom's unless the density has a maximum there.", "The remaining notes are on the crystal's structure and ground state.", "r²SCAN+U can choose the wrong magnetic order, or give one to a crystal that really has none."], "caution": "The crystal's structure or ground state is in some doubt; see the notes after the results.", "structure": {"cell": {"a": 11.255, "b": 9.029, "c": 7.348, "beta": 123.83}, "sites": [["Ce", "4i", 0.2314, 0, 0.0944], ["S", "4i", 0.452, 0, 0.5795], ["Br", "4i", 0.0528, 0, 0.2824], ["Br", "8j", 0.2105, 0.3099, 0.1835]], "relaxed_in": "r²SCAN+U (U = 1 eV on Ce)", "starting_structure": "a calculated one from the Alexandria database"}, "values": {"mean_charges_e": {"Ce": 2.04, "S": -0.25, "Br": -0.6}, "mean_basin_volumes_Å3": {"Ce": 19.3, "S": 28.8, "Br": 35.5}}, "ground_state": {"method": "r²SCAN+U", "program": "our DFT code", "energy_above_hull_meV_per_atom": 165, "magnetic_order": "ferromagnetic", "kind_of_order_is_decided_in_this_method": false}, "notes_on_the_results": {"notes": ["The remaining notes are on the crystal's structure and ground state.", "The magnetic order is undecided, since the lowest states are too close to rank with confidence.", "The crystal comes out as a metal with its U, which suits insulators: a U favours moments, and an order of charges or orbitals that would open a gap can be missed."]}, "run_times": {"this_property": ["Our DFT code, r²SCAN+U single point with Bader charges (10 atoms, 384 k-points, spin-polarised): 2.6 min on 16 vCPUs (Intel Xeon)."]}}